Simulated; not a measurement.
{"material": "Sr on ZnSe(110)", "family": "semiconductors under one contact", "design": {"semiconductor": "ZnSe", "face": "(110)", "contact": "Sr"}, "name": "Sr on ZnSe(110)", "semiconductor": "ZnSe", "semiconductor_face": "(110)", "contact": "Sr", "contact_structure": "fcc", "contact_space_group": "Fm-3m", "spin": "none, so any magnetic order is left out", "terminating_element": null, "segregated_element": null, "method": "Periodic cells of alternating semiconductor and contact, each with two interfaces and its own orientation of the contact, which takes the strain. The learned potential PET-MAD chose each cell's endings and arrangement. Our DFT code then relaxed all but the semiconductor's middle in r²SCAN (PAW, 480 eV). A barrier joins r²SCAN's Fermi level to the bulk's HSE06 band edges through the electrostatic potential in that middle, with spin–orbit coupling in the valence edge. It and the interface energy are means of the cell's two interfaces. The interface energy is against the bulk semiconductor and the strained contact, whose strain energy is the learned potential's, at the chemical potentials given, which are in the middle of any range that is left free, and against the pure element for any added atoms. That with no reservoir has each cell at the potentials that favour it least, of those that the two crystals allow. A relaxation has settled once its forces are under 0.12 eV/Å and the next step promises under 0.03 eV, or once they are under 0.35 eV/Å and two steps have gained under 0.03 eV.", "check_against_measurements": {"summary": "The calculated electron barriers were compared with 84 published values, for cleanly laid metals and a few silicides on 16 semiconductors, and their difference between two semiconductors under one contact was 0.42 eV off (root mean square), or 0.38 eV without two partly finished cases. Diamond, SiC, GaN and ZnO were then set aside, as their barriers had been 0.6 to 1.2 eV off in separate checks of changing the contact, and on the other eleven it was 0.30 eV off, against 0.58 eV for predicting none, with barriers that were 0.16 eV too low on average, and nearly 0.4 eV on ZnS, ZnTe and CdTe. The difference between two contacts on one III–V crystal was worse than predicting none, and so was that between two nitrides or other such compounds on Si or Ge. On Ge, counting a later comparison, six of the seven contacts that were calculated under 0.35 eV measure 0.49 to 0.60. The ordered alloys, InAs, GaSb, AlSb, AlP, BP, BAs, BeTe, CdSe, the polar faces of CdS, compound contacts on any of these but Si and Ge, hole barriers, interface energies and the effect of changing the face are unchecked.", "properties": {"electron barrier": {"bar": "missed, with an error in a change of 0.42 eV, against a bar of 0.40 and 1.50 for predicting no change, once two partly finished cases are counted", "least_change_taken_as_resolved": "0.45 eV"}}, "failed": {"a barrier's change between two contacts on one III–V crystal": "an error in a change of 0.22 eV, against a bar of 0.40 and 0.17 for predicting no change", "a barrier's change between two nitrides or other such compounds on Si or Ge": "an error in a change of 0.36 eV, against a bar of 0.40 and 0.26 for predicting no change"}}, "notes": ["every interface is clean and at 0 K; the search lets the outer 3 to 4 Å of each crystal mix, which for a reactive metal can take up most or all of the contact, as that may be only 11 Å thick", "the search is short and can miss the lowest arrangement, and the barriers have no image lowering or band bending", "the k-mesh is shifted to leave out the zone's centre, so states at a band's very edge aren't sampled; a negative barrier means that the Fermi level lies in the band, and its size is rough", "VASP supplied the band edges' small steps from the k-mesh to the true extrema, and the spin–orbit shift"], "caution": "Some of these results are doubtful; see the notes after them.", "electron_barrier_eV": 0.67, "hole_barrier_eV": 1.62, "hse06_band_gap_eV": 2.29, "interface_energy_J_per_m2": -3.85, "interface_energy_with_no_reservoir_J_per_m2": -3.61, "values_are": "means over the cells", "cells_without_a_result": 0, "barrier_standard_error_eV": 0.14, "barrier_standard_error_is": "from the 0.14 eV by which such a contact's cells usually scatter", "chemical_potentials_against_the_elements_eV": {"Zn": -0.85, "Se": -0.85, "Sr": 0.0}, "cells": [{"contact_face": "(100)", "contact_strains_percent": [3.9, -2.1], "area_angstrom2": 113.5, "formula": "Se76Sr33Zn72", "electron_barrier_eV": 0.67, "hole_barrier_eV": 1.62, "interface_energy_J_per_m2": -3.85, "depth_of_the_deepest_atom_whose_bonding_differs_from_the_bulks_angstrom": 4.1, "k_mesh": [4, 2, 1], "largest_force_eV_per_angstrom": 0.046, "relaxation_settled": true, "thickest_mixed_layer_angstrom": 7.2, "contact_atoms": 33, "contact_atoms_over_3.6_angstrom_from_the_semiconductors": 0, "structure_from_the_learned_potential": {"lattice_angstrom": [[-8.015, 5.667, 0.0], [-4.007, -11.334, 0.0], [1.723, -6.684, 41.784]], "species": ["Se", "Se", "Se", "Se", "Se", "Zn", "Sr", "Sr", "Sr", "Se", "Sr", "Se", "Se", "Se", "Se", "Sr", "Zn", "Zn", "Zn", "Zn", "Zn", "Sr", "Zn", "Zn", "Zn", "Zn", "Sr", "Sr", "Se", "Se", "Se", "Zn", "Zn", "Zn", "Se", "Zn", "Se", "Zn", "Zn", "Se", "Zn", "Zn", "Se", "Zn", "Se", "Se", "Se", "Se", "Se", "Se", "Se", "Se", "Zn", "Zn", "Zn", "Zn", "Zn", "Se", "Se", "Se", "Se", "Se", "Zn", "Zn", "Zn", "Zn", "Zn", "Se", "Se", "Se", "Se", "Se", "Zn", "Zn", "Zn", "Zn", "Zn", "Se", "Se", "Se", "Se", "Se", "Zn", "Zn", "Zn", "Zn", "Zn", "Se", "Se", "Se", "Se", "Se", "Zn", "Zn", "Zn", "Zn", "Zn", "Se", "Se", "Se", "Se", "Se", "Zn", "Zn", "Zn", "Zn", "Zn", "Se", "Se", "Se", "Se", "Se", "Zn", "Zn", "Zn", "Zn", "Zn", "Se", "Se", "Se", "Se", "Se", "Zn", "Zn", "Zn", "Zn", "Zn", "Zn", "Zn", "Se", "Se", "Zn", "Zn", "Se", "Se", "Se", "Sr", "Zn", "Zn", "Zn", "Zn", "Zn", "Se", "Sr", "Zn", "Zn", "Zn", "Sr", "Se", "Sr", "Sr", "Se", "Sr", "Sr", "Se", "Se", "Zn", "Se", "Se", "Sr", "Sr", "Sr", "Sr", "Sr", "Sr", "Se", "Se", "Se", "Se", "Sr", "Sr", "Sr", "Sr", "Sr", "Sr", "Sr", "Sr", "Sr", "Sr", "Sr", "Sr"], "cartesian_positions_angstrom": [[-1.035, -0.808, -17.959], [-3.058, -6.496, -17.887], [-7.011, -8.504, -17.695], [-5.034, -2.792, -17.873], [-9.023, -4.669, -17.83], [-7.074, 1.013, -15.915], [-0.75, -0.852, -14.951], [-2.906, -6.47, -14.805], [-7.089, -8.573, -14.637], [-1.441, -3.788, -14.93], [-5.299, -2.803, -14.803], [-8.222, -2.196, -14.735], [-5.918, 3.939, -14.591], [-5.994, -5.71, -14.42], [-3.963, -9.309, -14.483], [-9.035, -4.751, -13.32], [-5.717, 0.297, -13.922], [-3.486, -0.407, -13.571], [-2.919, -2.791, -12.874], [-7.798, -0.566, -12.835], [-4.279, -4.826, -12.397], [-7.506, 2.604, -12.237], [-1.618, -0.565, -11.953], [-3.568, 1.435, -11.887], [-7.903, -7.517, -11.663], [-10.112, -0.409, -11.753], [-4.456, -8.364, -11.487], [-4.896, -1.341, -10.746], [-10.082, -4.131, -10.239], [-1.938, -3.843, -10.095], [-6.039, -4.127, -10.147], [-8.055, 0.045, -10.192], [-8.06, -5.643, -10.172], [-7.928, 5.451, -10.242], [-5.938, 1.428, -10.043], [-3.925, -5.499, -9.98], [-2.147, 1.189, -9.79], [-10.004, -2.859, -8.051], [-5.983, 2.807, -8.002], [-8.028, -1.378, -8.129], [-6.089, -8.467, -7.961], [-6.009, -2.847, -7.947], [-8.041, -7.007, -8.064], [-1.961, -2.712, -7.881], [-4.012, -7.077, -8.089], [-7.935, 4.285, -8.046], [-4.015, -1.445, -7.942], [-6.011, -4.25, -6.011], [-6.011, 1.417, -6.011], [-2.004, -4.25, -6.011], [-6.011, -9.918, -6.011], [-10.018, -4.25, -6.011], [-4.007, 0.0, -6.011], [-8.014, -5.667, -6.011], [0.0, 0.0, -6.011], [-4.007, -5.667, -6.011], [-8.014, 0.0, -6.011], [-4.007, -1.417, -4.007], [-8.014, -7.084, -4.007], [-8.014, 4.25, -4.007], [-4.007, -7.084, -4.007], [-8.014, -1.417, -4.007], [-6.011, -8.501, -4.007], [-6.011, -2.834, -4.007], [-10.018, -2.834, -4.007], [-2.004, -2.834, -4.007], [-6.011, 2.834, -4.007], [-6.011, -9.918, -2.004], [-6.011, -4.25, -2.004], [-10.018, -4.25, -2.004], [-2.004, -4.25, -2.004], [-6.011, 1.417, -2.004], [-4.007, -5.667, -2.004], [-4.007, 0.0, -2.004], [-8.014, 0.0, -2.004], [-4.007, -11.334, -2.004], [-8.014, -5.667, -2.004], [-4.007, -7.084, 0.0], [-4.007, -1.417, 0.0], [-8.014, -1.417, 0.0], [-8.014, 4.25, 0.0], [-8.014, -7.084, 0.0], [-2.004, -2.834, 0.0], [-6.011, -8.501, 0.0], [-6.011, 2.834, 0.0], [-10.018, -2.834, 0.0], [-6.011, -2.834, 0.0], [-2.004, -4.25, 2.004], [-6.011, -9.918, 2.004], [-6.011, 1.417, 2.004], [-10.018, -4.25, 2.004], [-6.011, -4.25, 2.004], [-4.007, -11.334, 2.004], [-4.007, -5.667, 2.004], [-8.014, -5.667, 2.004], [-8.014, 0.0, 2.004], [-4.007, 0.0, 2.004], [-8.014, 4.25, 4.007], [-4.007, -7.084, 4.007], [-8.014, -7.084, 4.007], [-8.014, -1.417, 4.007], [-4.007, -1.417, 4.007], [-10.018, -2.834, 4.007], [-2.004, -2.834, 4.007], [-6.011, -2.834, 4.007], [-6.011, 2.834, 4.007], [-6.011, -8.501, 4.007], [-10.018, -4.25, 6.011], [-2.004, -4.25, 6.011], [-6.011, -4.25, 6.011], [-6.011, 1.417, 6.011], [-6.011, -9.918, 6.011], [-8.014, 0.0, 6.011], [-4.007, -11.334, 6.011], [-4.007, 0.0, 6.011], [-8.014, -5.667, 6.011], [-4.007, -5.667, 6.011], [-7.986, -1.47, 7.935], [-3.994, -1.484, 7.917], [-4.03, -7.065, 8.03], [-7.995, 4.242, 8.047], [-8.058, -7.029, 8.083], [-6.088, -8.454, 7.952], [-1.958, -2.863, 7.974], [-5.974, -2.896, 8.03], [-10.052, -2.855, 8.028], [-5.969, 2.768, 8.08], [-7.945, -0.058, 9.873], [-3.968, -5.665, 10.054], [-1.963, -4.214, 10.074], [-2.236, 1.498, 10.006], [-0.703, -0.56, 10.215], [-3.582, -0.722, 10.148], [-9.838, -3.983, 10.206], [-6.038, 1.428, 10.258], [-5.814, -3.924, 10.266], [-7.608, -6.188, 10.964], [-8.564, -2.107, 11.143], [-4.058, -9.572, 11.345], [-6.602, 3.537, 11.467], [-4.557, -2.479, 11.861], [-2.064, -2.028, 11.816], [-4.51, -7.135, 11.922], [-8.51, 0.994, 12.711], [-7.952, 5.206, 12.626], [-3.526, -2.65, 14.11], [-9.154, 3.845, 14.213], [-3.285, 0.656, 12.993], [-8.226, -4.702, 14.357], [-11.285, -3.431, 14.386], [-5.108, -5.598, 14.473], [-6.016, 0.875, 14.491], [-7.0, -1.951, 14.509], [-5.411, 3.828, 14.631], [-6.393, -8.387, 14.724], [-9.952, -0.626, 14.889], [-1.816, -3.764, 15.559], [-11.336, -3.821, 17.625], [-3.333, 0.037, 17.991], [-6.348, -8.495, 17.673], [-8.496, 4.702, 17.364], [-6.274, 0.939, 17.55], [-4.228, -2.775, 17.62], [-10.263, -0.985, 17.854], [-8.299, -4.72, 17.517], [-5.268, -5.629, 17.749], [-7.218, -1.921, 17.701], [-5.438, 3.834, 17.746], [-9.284, 1.857, 18.073], [-3.308, -0.016, 20.947], [-9.351, 1.805, 21.056], [-7.294, -1.917, 20.789], [-5.287, -5.672, 20.805], [-11.332, -3.785, 20.798], [-5.354, 3.79, 20.817], [-4.279, -2.884, 24.085], [-10.399, -0.98, 24.335], [-8.286, -4.69, 23.841], [-6.326, -8.457, 23.992], [-8.381, 4.692, 24.149], [-6.222, 0.967, 24.109]]}, "structure_relaxed_in_r2scan": {"lattice_angstrom": [[-8.015, 5.667, 0.0], [-4.007, -11.334, 0.0], [1.675, -6.715, 41.841]], "species": ["Se", "Se", "Se", "Se", "Se", "Zn", "Sr", "Sr", "Sr", "Se", "Sr", "Se", "Se", "Se", "Se", "Sr", "Zn", "Zn", "Zn", "Zn", "Zn", "Sr", "Zn", "Zn", "Zn", "Zn", "Sr", "Sr", "Se", "Se", "Se", "Zn", "Zn", "Zn", "Se", "Zn", "Se", "Zn", "Zn", "Se", "Zn", "Zn", "Se", "Zn", "Se", "Se", "Se", "Se", "Se", "Se", "Se", "Se", "Zn", "Zn", "Zn", "Zn", "Zn", "Se", "Se", "Se", "Se", "Se", "Zn", "Zn", "Zn", "Zn", "Zn", "Se", "Se", "Se", "Se", "Se", "Zn", "Zn", "Zn", "Zn", "Zn", "Se", "Se", "Se", "Se", "Se", "Zn", "Zn", "Zn", "Zn", "Zn", "Se", "Se", "Se", "Se", "Se", "Zn", "Zn", "Zn", "Zn", "Zn", "Se", "Se", "Se", "Se", "Se", "Zn", "Zn", "Zn", "Zn", "Zn", "Se", "Se", "Se", "Se", "Se", "Zn", "Zn", "Zn", "Zn", "Zn", "Se", "Se", "Se", "Se", "Se", "Zn", "Zn", "Zn", "Zn", "Zn", "Zn", "Zn", "Se", "Se", "Zn", "Zn", "Se", "Se", "Se", "Sr", "Zn", "Zn", "Zn", "Zn", "Zn", "Se", "Sr", "Zn", "Zn", "Zn", "Sr", "Se", "Sr", "Sr", "Se", "Sr", "Sr", "Se", "Se", "Zn", "Se", "Se", "Sr", "Sr", "Sr", "Sr", "Sr", "Sr", "Se", "Se", "Se", "Se", "Sr", "Sr", "Sr", "Sr", "Sr", "Sr", "Sr", "Sr", "Sr", "Sr", "Sr", "Sr"], "cartesian_positions_angstrom": [[-0.983, -0.788, -17.951], [-3.037, -6.45, -17.896], [-6.995, -8.48, -17.724], [-5.022, -2.763, -17.869], [-8.997, -4.639, -17.862], [-7.014, 1.005, -15.717], [-0.721, -0.793, -14.919], [-2.873, -6.406, -14.796], [-7.074, -8.636, -14.652], [-1.438, -3.721, -14.899], [-5.247, -2.767, -14.781], [-8.162, -2.102, -14.757], [-5.871, 3.966, -14.565], [-5.993, -5.697, -14.393], [-3.919, -9.239, -14.543], [-9.053, -4.686, -13.384], [-5.725, 0.241, -13.692], [-3.446, -0.446, -13.521], [-2.908, -2.878, -12.759], [-7.91, -0.71, -12.688], [-4.459, -4.844, -12.377], [-7.496, 2.575, -12.275], [-1.595, -0.568, -11.924], [-3.541, 1.433, -11.856], [-7.921, -7.51, -11.716], [-10.257, -0.291, -11.777], [-4.505, -8.449, -11.56], [-4.934, -1.303, -10.722], [-10.094, -4.116, -10.219], [-1.904, -3.896, -10.182], [-6.08, -4.113, -10.117], [-7.978, 0.085, -10.176], [-8.114, -5.655, -10.225], [-7.931, 5.479, -10.196], [-5.891, 1.502, -10.022], [-4.042, -5.558, -9.986], [-2.142, 1.135, -9.755], [-10.007, -2.855, -8.078], [-5.952, 2.841, -7.993], [-8.025, -1.358, -8.13], [-6.096, -8.478, -7.988], [-6.024, -2.842, -7.945], [-8.022, -6.987, -8.063], [-1.962, -2.744, -7.929], [-4.026, -7.076, -8.057], [-7.944, 4.268, -8.023], [-4.013, -1.474, -7.917], [-6.011, -4.25, -6.011], [-6.011, 1.417, -6.011], [-2.004, -4.25, -6.011], [-6.011, -9.918, -6.011], [-10.018, -4.25, -6.011], [-4.007, 0.0, -6.011], [-8.014, -5.667, -6.011], [0.0, 0.0, -6.011], [-4.007, -5.667, -6.011], [-8.014, 0.0, -6.011], [-4.007, -1.417, -4.007], [-8.014, -7.084, -4.007], [-8.014, 4.25, -4.007], [-4.007, -7.084, -4.007], [-8.014, -1.417, -4.007], [-6.011, -8.501, -4.007], [-6.011, -2.834, -4.007], [-10.018, -2.834, -4.007], [-2.004, -2.834, -4.007], [-6.011, 2.834, -4.007], [-6.011, -9.918, -2.004], [-6.011, -4.25, -2.004], [-10.018, -4.25, -2.004], [-2.004, -4.25, -2.004], [-6.011, 1.417, -2.004], [-4.007, -5.667, -2.004], [-4.007, 0.0, -2.004], [-8.014, 0.0, -2.004], [-4.007, -11.334, -2.004], [-8.014, -5.667, -2.004], [-4.007, -7.084, 0.0], [-4.007, -1.417, 0.0], [-8.014, -1.417, 0.0], [-8.014, 4.25, 0.0], [-8.014, -7.084, 0.0], [-2.004, -2.834, 0.0], [-6.011, -8.501, 0.0], [-6.011, 2.834, 0.0], [-10.018, -2.834, 0.0], [-6.011, -2.834, 0.0], [-2.004, -4.25, 2.004], [-6.011, -9.918, 2.004], [-6.011, 1.417, 2.004], [-10.018, -4.25, 2.004], [-6.011, -4.25, 2.004], [-4.007, -11.334, 2.004], [-4.007, -5.667, 2.004], [-8.014, -5.667, 2.004], [-8.014, 0.0, 2.004], [-4.007, 0.0, 2.004], [-8.014, 4.25, 4.007], [-4.007, -7.084, 4.007], [-8.014, -7.084, 4.007], [-8.014, -1.417, 4.007], [-4.007, -1.417, 4.007], [-10.018, -2.834, 4.007], [-2.004, -2.834, 4.007], [-6.011, -2.834, 4.007], [-6.011, 2.834, 4.007], [-6.011, -8.501, 4.007], [-10.018, -4.25, 6.011], [-2.004, -4.25, 6.011], [-6.011, -4.25, 6.011], [-6.011, 1.417, 6.011], [-6.011, -9.918, 6.011], [-8.014, 0.0, 6.011], [-4.007, -11.334, 6.011], [-4.007, 0.0, 6.011], [-8.014, -5.667, 6.011], [-4.007, -5.667, 6.011], [-7.984, -1.473, 7.922], [-3.98, -1.47, 7.928], [-4.021, -7.068, 8.012], [-7.987, 4.227, 8.024], [-8.055, -7.041, 8.056], [-6.08, -8.452, 7.96], [-1.955, -2.868, 7.986], [-5.961, -2.885, 8.041], [-10.05, -2.868, 8.057], [-5.964, 2.754, 8.103], [-7.926, -0.011, 9.834], [-3.95, -5.664, 10.045], [-1.952, -4.218, 10.068], [-2.204, 1.496, 9.99], [-0.623, -0.65, 10.258], [-3.509, -0.682, 10.149], [-9.828, -3.972, 10.224], [-6.006, 1.422, 10.253], [-5.778, -3.929, 10.242], [-7.591, -6.189, 10.956], [-8.562, -2.069, 11.09], [-4.072, -9.582, 11.332], [-6.542, 3.645, 11.429], [-4.666, -2.49, 11.953], [-2.173, -2.034, 11.852], [-4.478, -7.132, 11.904], [-8.404, 1.093, 12.72], [-7.967, 5.251, 12.654], [-3.634, -2.549, 14.233], [-9.225, 3.856, 14.201], [-3.245, 0.692, 13.052], [-8.254, -4.695, 14.365], [-11.271, -3.374, 14.36], [-5.097, -5.547, 14.437], [-5.933, 0.824, 14.492], [-7.041, -1.946, 14.512], [-5.397, 3.807, 14.598], [-6.374, -8.326, 14.736], [-9.926, -0.608, 14.854], [-1.785, -3.758, 15.505], [-11.354, -3.819, 17.629], [-3.368, 0.049, 18.013], [-6.373, -8.497, 17.673], [-8.556, 4.707, 17.302], [-6.311, 0.949, 17.509], [-4.267, -2.762, 17.623], [-10.296, -0.972, 17.804], [-8.322, -4.726, 17.492], [-5.292, -5.633, 17.751], [-7.26, -1.918, 17.75], [-5.467, 3.835, 17.738], [-9.342, 1.864, 18.051], [-3.309, -0.021, 20.968], [-9.343, 1.856, 21.052], [-7.273, -1.875, 20.831], [-5.309, -5.648, 20.804], [-11.37, -3.809, 20.812], [-5.404, 3.775, 20.831], [-4.307, -2.886, 24.16], [-10.414, -0.991, 24.264], [-8.298, -4.689, 23.94], [-6.354, -8.449, 24.039], [-8.425, 4.693, 24.238], [-6.225, 0.97, 24.154]]}}], "notes_on_the_results": {"notes": ["in cell 1 none of the contact's atoms is clear of the semiconductor's, so the Fermi level is the reacted layer's, which needn't be a metal", "in its cell the two crystals have mixed, so the interface isn't abrupt: the barrier there is that of the mixed layer found, and not of the contact's own crystal and face, and the interface energy includes the heat of that reaction, as far as this thin cell and short search let it go", "the search could add or remove atoms at the chemical potentials given, as if from a reservoir, and the interface energy includes what that gained; had the two crystals been their only source, with pure elements left over, the same cells would give −3.61 J/m², or less if those elements reacted in turn", "the calculated gap is 0.2 to 0.4 eV narrower than the measured one"]}, "run_times": ["structure search with the learned potential PET-MAD (181 atoms): 430 s on 16 vCPUs (Intel Xeon).", "r²SCAN relaxation in our DFT code (181 atoms): 441 s on 60 vCPUs (AMD EPYC).", "r²SCAN single point in our DFT code (181 atoms): 843 s on 60 vCPUs (AMD EPYC)."]}